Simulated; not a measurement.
{"property": "capture of carriers at a defect's level", "host": "bixbyite In₂O₃", "formula": "In2O3", "space_group": "Ia-3", "defect": "N on a site of O next to an interstitial F", "symbol": "N_O–F_i", "level": "(-1/-2)", "series": ["Capture at the levels of N_O–F_i in bixbyite In₂O₃", "Capture at the (-1/-2) level of N_O in bixbyite In₂O₃, alone and with a neighbouring defect", "Capture at the (-1/-2) level of F_i in bixbyite In₂O₃, alone and with a neighbouring defect"], "method": "Every value is calculated by DFT, and not measured, in our plane-wave PAW DFT code. Each is under its method's name: the screened hybrid HSE06; DD-r²SCAN, which is r²SCAN with a share of 1/ε∞ = 0.232 of unscreened exact exchange; the middle-range hybrid HISS; or plain r²SCAN, whose gap is too narrow. The cell has 160 sites, on r²SCAN's lattice, with one mean-value k-point and smooth cutoffs centred on 510 eV (HSE06 and HISS) and 570 eV (DD-r²SCAN and r²SCAN). Each charge's start came from a search of many sites, shapes and spins in r²SCAN and HSE06, on an earlier build. HSE06 relaxed those starts. To find two states that a downhill path joins, one charge's structure is then given the other charge and relaxed. Each method relaxed both states at those spins, and followed each along the line through the minima, with closed shells kept unpolarised. Lower electronic states were searched for at both minima's structures, and not at the other points. The points take a looser SCF tolerance than the default, which moved a test's energy by under 0.2 meV. Where the carrier leaves its orbital on the defect, the difference of the two curves is extended as a straight line. Levels have Kumagai and Oba's correction (Phys. Rev. B 89, 195205), and count from that method's own band edges. The ions beyond the cell are added, as a second vibration that a point charge displaces, to the relaxation energies, Huang–Rhys factors, light, barriers and cross-sections. Cross-sections follow Alkauskas, Yan and Van de Walle (Phys. Rev. B 90, 075202), on each method's anharmonic curves. All take HSE06's electron–phonon coupling with the bands within 26 meV of the edge, uncorrected for the cell's charge, and a point charge's Sommerfeld factor at HSE06's harmonic mean mass. That analysis is by our own code. There is no spin–orbit coupling, dispersion term, vibrational entropy or narrowing of the gap by vibrations.", "lab_check": {"result": "This kind missed most of the marks that were set before it was compared with measurements. Only its levels passed. The figures are HSE06's, mostly for Si, Ge and GaN, and no gate oxide or silicon nitride was checked.", "levels": "Passed in HSE06 and DD-r²SCAN, and missed in the other two. 55 of 57 were found, and missed by 0.13 eV on average (10% of the gap), and by up to 0.67. DD-r²SCAN's missed by 0.13, HISS's by 0.18 and r²SCAN's by 0.28. Differences within a host missed by 0.14 eV, which is 90% of their mean size, though those over 0.2 eV had the right sign in 93% of pairs. The only three in oxides (Ga₂O₃ and ZnO) were all about 0.4 eV too shallow (34 to 71% of their depth). HSE06's gaps of GaN and AlN are 8% too narrow, and the other hybrids' 5 to 16% too wide. Oxides' gaps may be further off.", "relaxation_energies": "Missed. 20 were too large by 0.17 eV on average (53% of the measured mean), as an offset and not a factor, and the other hybrids' were larger still. In GaN about 0.07 eV of that comes from how the measured ones are defined. Changes within a host were good to 28%, and those over 0.1 eV had the right sign in 96% of pairs. Ten phonon energies were 37% too low, largely as they leave out the ions beyond the cell.", "light": "Missed. All 16 energies were too low, by 0.45 eV on average (17%; DD-r²SCAN's missed by 12% and HISS's by 11%) and by up to 1.3 in ZnO, though changes over 0.2 eV within a host all had the right sign. Ten widths in GaN were within 11% on average, but their order was unreliable.", "cross_sections": "Missed badly. 30 of 44 got a value. The 16 that release under three times their relaxation energy were off by a median factor of 10, and by up to 10⁵. The other 14 were off by a median factor of about 6,000, and by up to 10¹⁰ or more, nearly all too low, as were all 7 at attractive centres.", "barriers": "Missed. The cross-sections' own had a value for only 11, which missed by 0.02 eV on average, or as much as their size. Of the 16 classical barriers on the curves, 8 were under 0.1 eV, and the rest were 0.12 to 2.3 eV. So a high barrier or a small cross-section here doesn't show that the real capture is slow."}, "known_error": "A random sample, of 69 levels of 25 defects, was repeated in HSE06 in a cell about twice as large, at one k-point. In gaps over 2 eV the levels moved by 0.3% of the gap on average, the relaxation energies by 1.5% of their mean and the barriers by 5% of theirs. In narrower gaps those were 1.3%, 7% and 27%, the last mostly in a few cases. Cross-sections typically moved under twofold, but at worst by over 10⁵ (in Ge). By the later, fuller set of those repeats, about one in nine distances between the minima, and one in seven Huang–Rhys factors, moved by 10% or more. Searching 26 crossings in all coordinates changed their barriers by about 20% of their mean, and lowered 5 by over 0.1 eV. In a small cell, VASP's HSE06 repeated 172 sums of the two relaxation energies to 0.3% of their mean in the wider gaps, and to 0.5% in the narrower. In one more it ended in another electronic state, and was 55% higher. A barrier that rests on an extended curve is rough. Searching 61 defects again, with three times the random moves, found a lower state at 7 of their 183 stable charges (4%).", "definitions": "Q is the mass-weighted distance along the straight line from the higher charge's minimum (x = 0) to the lower's (x = 1). A charge's relaxation energy is its energy at the other's structure above its own minimum. Its phonon energy is from the cell's curvature along Q about that minimum, and its Huang–Rhys factor counts the phonons in its relaxation. A barrier on the curves is the least classical energy at which the two states meet, with the carrier at its band's edge. Tunnelling or a crossing off the line can make a real activation energy far lower, and a repulsive centre's field adds to it. Marcus's is (released − λ)²/4λ, for the mean relaxation energy λ, where the two are within twofold. A capture is inverted if it releases more than the final charge's relaxation energy. Light's energies are vertical ones, between the level and that band's edge. They're given where they lie in the gap and both charges keep the carrier on the defect, and don't show that it glows. A width is at half height, for a Gaussian. It takes one vibration along the line for all those in the cell, and so is narrower than they would give wherever soft and stiff ones both take part. A cross-section is for direct capture by many phonons alone, into one final structure, and is the coefficient over √(3kT/m), with the density-of-states mass. It leaves out capture through excited or hydrogen-like states, other vibrations, Auger capture and light, so a real one can be far larger. The carrier is taken to be in its band, though many oxides trap holes by themselves. A host's atom between the sites, with an empty site beside it, has sometimes just swung aside by about 1 Å, with its bonds whole. A small v is a vacancy.", "notes_with_values_in_HSE06_unless_they_name_another_method": ["In this host HSE06 traps a hole with no defect, about 0.12 eV from its band's edge. So a defect binds one only by as much as its level is deeper than that.", "Some of these results are doubtful; see the notes after them."], "band_gap_eV": {"HSE06": 2.6, "DD-r²SCAN": 3.52, "HISS": 3.55, "r²SCAN": 1.67}, "level_above_valence_band_eV": {"HSE06": 2.23, "DD-r²SCAN": 2.86, "HISS": 2.84, "r²SCAN": 1.6}, "distance_between_the_minima_u½Å": {"HSE06": 3.14, "DD-r²SCAN": 3.26, "HISS": 3.56, "r²SCAN": 2.77}, "longest_move_of_an_atom_Å": {"HSE06": 0.28, "DD-r²SCAN": 0.3, "HISS": 0.32, "r²SCAN": 0.24}, "part_of_each_relaxation_energy_from_ions_beyond_the_cell_eV": 0.22, "states": [{"charge": -1, "net_spin_μB": 1, "structure_in_HSE06": "One N lies on a 4-fold site of O, with 4 In at 2.13 to 2.57 Å. One F lies between the sites, with 4 In at 2.21 to 2.42 Å and 6 O at 2.44 to 2.55 Å. Those two atoms are 4.14 Å apart.", "relaxation_energy_eV": {"HSE06": 0.99, "DD-r²SCAN": 1.11, "HISS": 1.23, "r²SCAN": 0.78}, "phonon_energy_meV": {"HSE06": 26, "DD-r²SCAN": 27, "HISS": 27, "r²SCAN": 26}, "Huang_Rhys_factor": {"HSE06": 32.0, "DD-r²SCAN": 36.0, "HISS": 41.0, "r²SCAN": 25.0}}, {"charge": -2, "net_spin_μB": 0, "structure_in_HSE06": "One N lies on a 4-fold site of O, with 4 In at 2.10 to 2.16 Å. One F lies between the sites, with 4 In at 2.22 to 2.52 Å and 6 O at 2.44 to 2.61 Å. Those two atoms are 3.82 Å apart.", "relaxation_energy_eV": {"HSE06": 1.25, "DD-r²SCAN": 1.33, "HISS": 1.46, "r²SCAN": 1.05}, "phonon_energy_meV": {"HSE06": 34, "DD-r²SCAN": 35, "HISS": 34, "r²SCAN": 34}, "Huang_Rhys_factor": {"HSE06": 33.0, "DD-r²SCAN": 35.0, "HISS": 40.0, "r²SCAN": 28.0}}], "electron_capture": {"reaction": "N_O–F_i(-1) + e⁻ → N_O–F_i(-2)", "centre": "repulsive", "energy_released_eV": {"HSE06": 0.37, "DD-r²SCAN": 0.66, "HISS": 0.71, "r²SCAN": 0.07}, "barrier_on_the_curves_eV": {"DD-r²SCAN": 0.08}, "Marcus's_barrier_eV": {"HSE06": 0.13, "DD-r²SCAN": 0.06, "HISS": 0.08, "r²SCAN": 0.2}, "absorbed_light_that_frees_the_carrier_eV": {"HSE06": 1.36, "DD-r²SCAN": 1.77, "HISS": 1.94, "r²SCAN": 0.85}, "doubts_on_the_cross_section": "With the coupling at N_O–F_i(-1) instead, HSE06 gives 6e-19 cm².", "direct_multiphonon_cross_section_at_300_K_cm²": {"HSE06": 2.3e-20, "DD-r²SCAN": 3.3e-19, "HISS": 2.1e-19, "r²SCAN": 1.2e-21}, "its_range_among_the_hybrids_in_decades": 1.2, "in_HSE06": {"coupling_eV_per_u½Å": 0.005, "coupling_taken_at": "N_O–F_i(-2)", "Sommerfeld_factor_at_300_K": 0.035, "coefficient_at_300_K_cm³_per_s": 5.8e-13, "cross_section_cm²": {"150 K": 3.9e-22, "450 K": 1.3e-19}, "its_activation_energy_near_300_K_eV": 0.13}}, "hole_capture": {"reaction": "N_O–F_i(-2) + h⁺ → N_O–F_i(-1)", "centre": "attractive", "energy_released_eV": {"HSE06": 2.23, "DD-r²SCAN": 2.86, "HISS": 2.84, "r²SCAN": 1.6}, "barrier_rests_on_an_extended_curve_in": "HSE06, DD-r²SCAN and HISS", "Marcus's_barrier_eV": {"HSE06": 0.28, "DD-r²SCAN": 0.55, "HISS": 0.41, "r²SCAN": 0.13}, "emitted_light_eV": {"HSE06": 1.24, "DD-r²SCAN": 1.75, "HISS": 1.6, "r²SCAN": 0.82}, "its_width_at_0_K_eV": {"HSE06": 0.41, "DD-r²SCAN": 0.43, "HISS": 0.44, "r²SCAN": 0.37}, "doubts_on_the_cross_section": "An attractive centre often captures much faster through its hydrogen-like states.", "direct_multiphonon_cross_section_at_300_K_cm²": {"HSE06": 1.3e-18, "DD-r²SCAN": 1.3e-22, "HISS": 6.6e-21, "r²SCAN": 2.1e-16}, "its_range_among_the_hybrids_in_decades": 4.0, "in_HSE06": {"coupling_eV_per_u½Å": 0.013, "coupling_taken_at": "N_O–F_i(-1)", "Sommerfeld_factor_at_300_K": 65.0, "coefficient_at_300_K_cm³_per_s": 6.5e-12, "cross_section_cm²": {"150 K": 3.5e-19, "450 K": 6.4e-18}, "its_activation_energy_near_300_K_eV": 0.09}}, "agreement_between_methods": {"the_level_lies": {"in the gap's upper half": "HSE06, DD-r²SCAN, HISS and r²SCAN"}, "the_lower_barrier_on_the_curves_is": {"the electron's": "HSE06, DD-r²SCAN, HISS and r²SCAN"}, "the_electron's_capture_is": {"not inverted": "HSE06, DD-r²SCAN, HISS and r²SCAN"}, "the_hole's_capture_is": {"inverted": "HSE06, DD-r²SCAN, HISS and r²SCAN"}, "range_of_λ_among_the_hybrids_as_percent_of_its_mean": 18}, "atoms_in_HSE06": {"orbital_that_takes_the_carrier": "By Löwdin's projections at x = 0.5 and one k-point, which can make like atoms differ, it has 63% on N1 (mostly p), 6% on In4 (mostly p) and 6% on O5 (mostly p), and 1% on the half of the atoms that is furthest from the defect.", "bonds_and_near_distances_that_change_most_Å_from_-1_to_-2": ["In4–N1 2.567 → 2.159", "O2–In4 2.269 → 2.504", "In7–F1 2.415 → 2.521", "In5–O2 2.194 → 2.098", "O6–In4 2.242 → 2.337", "O5–In7 2.230 → 2.143"], "columns": "atom | place at x = 0, in Å from the defect's middle | move to x = 1, in Å | moments at x = 0 and 1, in μB | Bader charges likewise", "nearest_atoms": ["N1 | -0.12 -1.38 -1.53 | 0.13 0.14 0.21 | 0.74 0.00 | -1.18 -1.55", "F1 | 0.12 1.38 1.53 | 0.03 -0.10 0.00 | 0.00 0.00 | -0.82 -0.82", "In1 | 1.56 -2.26 -2.50 | -0.06 0.04 0.05 | 0.02 0.00 | 1.91 1.89", "In2 | -1.38 0.28 -2.19 | 0.08 -0.04 0.04 | 0.02 0.00 | 1.92 1.89", "In3 | -1.38 -2.30 0.01 | 0.05 0.02 -0.02 | 0.02 0.00 | 1.93 1.91", "In4 | 1.20 0.03 0.15 | -0.05 -0.06 -0.11 | 0.04 0.00 | 1.99 1.93", "In5 | -1.29 0.33 2.89 | -0.01 -0.01 0.02 | 0.00 0.00 | 2.01 2.01", "In6 | 1.50 2.79 2.57 | -0.01 -0.04 -0.04 | 0.00 0.00 | 2.02 2.01", "In7 | -1.28 2.75 0.12 | -0.01 0.02 -0.03 | 0.00 0.00 | 2.01 2.00", "O1 | 0.03 1.96 3.90 | -0.01 0.00 -0.01 | 0.00 0.00 | -1.30 -1.31", "O2 | -0.43 -0.99 1.36 | -0.14 -0.09 0.17 | 0.03 0.00 | -1.30 -1.31", "O3 | 2.51 1.49 0.96 | -0.01 -0.04 -0.06 | 0.00 0.00 | -1.31 -1.30", "O4 | 0.00 3.91 1.49 | -0.01 -0.02 -0.01 | 0.00 0.00 | -1.30 -1.31", "O5 | 0.12 1.43 -1.02 | 0.00 0.15 0.00 | 0.04 0.00 | -1.30 -1.31", "O6 | 2.72 -0.81 -1.26 | 0.15 -0.04 -0.04 | 0.03 0.00 | -1.31 -1.32"]}, "curves_in_HSE06": {"columns": "x | Q in u½Å | the cell's energy in eV above its own minimum, of N_O–F_i(-1) | of N_O–F_i(-2). Brackets mark a point that the curve leaves out, as one charge's electrons are changing their state there or before it, and a dash one that wasn't obtained.", "points": ["-1.65 | -5.16 | 2.619 | –", "-0.83 | -2.62 | 0.617 | (2.840)", "-0.42 | -1.32 | 0.150 | 1.893", "0.00 | 0.00 | 0.000 | 1.026", "0.25 | 0.78 | 0.050 | 0.613", "0.50 | 1.57 | 0.196 | 0.291", "0.75 | 2.35 | 0.437 | 0.079", "1.00 | 3.14 | 0.772 | 0.000", "1.34 | 4.20 | (1.383) | 0.182", "1.60 | 5.03 | – | 0.644", "1.85 | 5.81 | – | 1.451", "2.08 | 6.53 | – | 2.661"]}, "host_crystal": {"primitive_cell_Å": ["5.0785 5.0785 5.0785", "5.0785 -5.0785 -5.0785", "-5.0785 5.0785 -5.0785"], "supercell_matrix": [[-1, 1, 0], [-1, -1, -2], [-1, -2, -1]], "nearest_image_Å": 14.4, "means_over_directions_in_r²SCAN": {"optical_permittivity": 4.31, "static_permittivity": 10.5, "mean_longitudinal_optical_phonon_meV": 70}, "masses_of_one_band_and_valley_in_HSE06": {"electron": {"density_of_states": 0.22, "harmonic_mean": 0.22}, "hole": {"density_of_states": 5.0, "harmonic_mean": 4.4}}}, "notes_on_the_results": {"notes_with_values_in_HSE06_unless_they_name_another_method": ["The search for starts, in HSE06 or r²SCAN, met a state well under its own lowest N_O–F_i(-1), at this charge or another, in which the host had rearranged further or another defect had formed. That state wasn't taken as a start.", "In the search for starts this pair at -2 lay above its separated parts at every Fermi level, so there it isn't bound, and would last only while they can't move."]}, "run_times": ["HSE06 relaxation and search for lower electronic states in our DFT code, 3 runs (161 atoms): 25 to 39 s each on one H100.", "HSE06 in our DFT code: both charges' relaxations, the points of both curves, and the searches for lower electronic states (161 atoms): 222 s on one H100.", "HSE06 relaxation of the perfect supercell, and band edges in the primitive cell, in our DFT code (160 atoms): 18 s on one H200.", "HSE06 electron–phonon couplings with the band edges in our DFT code (161 atoms): 250 s on one H100.", "DD-r²SCAN in our DFT code: both charges' relaxations, the points of both curves, and the searches for lower electronic states (161 atoms): 395 s on one H100.", "DD-r²SCAN relaxation of the perfect supercell, and band edges in the primitive cell, in our DFT code (160 atoms): 16 s on one H100.", "HISS in our DFT code: both charges' relaxations, the points of both curves, and the searches for lower electronic states (161 atoms): 309 s on one H100.", "HISS relaxation of the perfect supercell, and band edges in the primitive cell, in our DFT code (160 atoms): 38 s on one H200.", "r²SCAN in our DFT code: both charges' relaxations, the points of both curves, and the searches for lower electronic states (161 atoms): 1,251 s on 32 vCPUs (AMD EPYC 9755).", "r²SCAN relaxation of the perfect supercell, and band edges in the primitive cell, in our DFT code (160 atoms): 84 s on 32 vCPUs (Intel Xeon)."]}